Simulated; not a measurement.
{"formula": "Er2CdGe2", "space_group": "P4/mbm", "property": "phonon-limited electrical resistivity", "method": {"name": "Harmonic phonons and their coupling to the electrons by linear response in r²SCAN, without spin–orbit coupling, and then the Boltzmann equation, whose result our own script scales to the converged plasma energy", "program": "our DFT code", "known_error": "In our tests it gave 0.35 to 1.6 times the measured resistivities of 37 compounds, and typically 0.85 times, but no crystal in those tests has 4f moments."}, "notes": ["The mesh of phonons stands for a supercell 13 Å wide. The electrons' smearing of 0.4 eV, with which the phonons were calculated, can hide a weak charge-density wave. For the sums over the Fermi surface, the phonons and their coupling were interpolated onto a much denser mesh.", "The resistivity that is given without an axis is the inverse of the conductivity's mean over directions, the mean free path is a mean too, and the plasma energy a root mean square.", "The 4f moments of Er, which would scatter the carriers too, are left out.", "In our tests on 20 superconductors, λ in r²SCAN was typically 1.5 times the value inferred from experiment.", "The remaining notes are on the crystal's structure and ground state.", "Er is calculated as trivalent, with its 4f electrons held in the core, so their moment and levels are left out. Its PAW file is pslibrary's, regenerated with an added f projector that was set by agreement with VASP."], "caution": "Some of these results are doubtful; see the notes after them.", "structure": {"cell": {"a": 7.218, "c": 4.142}, "sites": [["Er", "4g", 0.1781, 0.6781, 0], ["Cd", "2b", 0, 0, 0.5], ["Ge", "4h", 0.3782, 0.8782, 0.5]], "relaxed_in": "r²SCAN", "starting_structure": "a calculated one from the Materials Project"}, "values": {"resistivity_300K_microohm_cm": 37, "resistivity_by_axis_300K_microohm_cm": {"a": 41, "c": 31}, "resistivity_rise_300K_percent_per_K": 0.35, "resistivity_77K_microohm_cm": 6.7, "resistivity_of_8nm_wire_along_best_of_three_axes_300K_microohm_cm": 46, "current_weighted_mean_free_path_300K_nm": 9.1, "drude_lifetime_300K_fs": 14, "electronic_thermal_conductivity_by_wiedemann_franz_300K_W_per_m_K": 20, "plasma_energy_eV": 3.1, "plasma_energy_by_axis_eV": {"a": 2.9, "c": 3.5}, "root_mean_square_fermi_speed_1e6_m_per_s": 0.54, "states_of_both_spins_at_fermi_level_per_eV_per_atom": 0.27, "electron_phonon_coupling_lambda": 0.28, "transport_electron_phonon_coupling": 0.31, "phonon_energy_below_which_half_of_the_transport_coupling_lies_meV": 13, "phonon_energy_below_which_half_of_the_resistivity_at_77K_lies_meV": 12}, "ground_state": {"method": "r²SCAN", "program": "our DFT code", "energy_above_hull_meV_per_atom": 0, "magnetic_order_without_4f_moments": "none"}, "notes_on_the_results": {"notes": ["In μΩ cm, the resistivity is 1207 times the transport coupling, λ_tr, over the square of the plasma energy in eV, times 0.97 for how fully 300 K excites the phonons, and times 0.97 for the rest: the current favours the states that scatter least, and the bands change within kT of the Fermi level. The rise with temperature and the value at 77 K are by Ziman's formula, which at 77 K lay 10 to 80% above the full Boltzmann equation in our tests.", "The wire is a square one along c, the best of three directions at right angles, whose walls scatter every electron diffusely. Wires in other directions may differ: in our two tests on cubic metals, they gave up to 7% more in NiAl, and about twice as much in ReO₃.", "The mean free path isn't scaled to the converged plasma energy, and its convergence with the mesh for the Fermi surface wasn't checked. With an eighth of the points on the mesh for the Fermi surface, the resistivity comes out 1% lower, and the wire's differs by under 1%. The full mesh's density of states is within 3% of the converged one. The phonons' own mesh wasn't refined. At q = (0.5, 0, 0) and q = (0.5, 0, 0.5) in the reciprocal axes of the cell that is given, where a distortion would double the primitive cell, the phonons are merely interpolated, so an instability there could be missed."]}, "run_times": {"this_property": ["Our DFT code, r²SCAN single point, 2 runs (10 atoms): 11 s (48 k-points) and 32 s (400 k-points) on 4 vCPUs (Intel Xeon).", "Our DFT code, r²SCAN relaxation, 2 runs (10 atoms, 4 steps): 7 s (225 k-points) and 25 s (400 k-points) on 16 vCPUs.", "Our DFT code, r²SCAN DFPT electron–phonon coupling with its ground state, Boltzmann resistivity and Eliashberg equations (10 atoms, 216 k-points, 8-point q-mesh, 4,096-point fine k- and q-mesh): 37 min on 60 vCPUs (Intel Xeon).", "Together these used 37 vCPU-hours."]}}